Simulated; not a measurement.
{"formula": "ScCoC2", "space_group": "P4/nmm", "property": "surface energy and work function", "of": {"face": "(1 0 0)", "termination": "ScCoC2, with ScCoC2 at 1.67 Å beneath it as cut"}, "method": {"name": "r²SCAN on a slab", "program": "dft", "known_error": "In our r²SCAN tests, work functions were 0.2 eV too low on average and up to 0.7 (37 faces of 16 crystals), and five elements' mean surface energies within 21% of measurement; compounds' are untested."}, "notes": ["The slab has no spin, so any moment that Co would take up at the face is left out.", "The surface stress is rough: in our test on one face of a metal, it went from 0.8 to 1.9 N/m with the mesh and the thickness.", "The slab is bare and stoichiometric. A learned potential (PET-OMat) chose its cut and starting positions, from which r²SCAN relaxed it. A reconstruction may have been missed, and no other thickness was tried.", "The remaining notes are on the crystal's structure and ground state.", "A real form can lie above another if it is made at high pressure or temperature. DFT can also misrank two forms, as r²SCAN puts rutile above anatase, and hcp Co above bcc.", "r²SCAN puts the magnetic metals Cr, Fe and Co too low in energy beside many of their compounds, so one that has been made can seem unstable, most of all where that element is among its competing phases."], "values": {"surface_energy_J_per_m2": 2.38, "work_function_eV": 3.91, "tensile_surface_stress_averaged_over_directions_N_per_m": 1.8, "outer_atoms_move_out_from_slab_middle_A": {"Sc": -0.14, "Co": -0.03, "C": {"least": -0.17, "greatest": 0.03}}}, "structure": {"origin_choice": 2, "cell": {"a": 3.339, "c": 7.173}, "sites": [["Sc", "2c", 0.25, 0.25, 0.3459], ["Co", "2a", 0.75, 0.25, 0], ["C", "2c", 0.25, 0.25, 0.6533], ["C", "2c", 0.25, 0.25, 0.8502]], "relaxed_in": "r²SCAN", "starting_structure": "a calculated one from the Materials Project", "slab": {"atoms": 32, "thickness_A": 13.4, "surface_cell": {"a": 3.34, "b": 7.17, "gamma": 90.0}}}, "ground_state": {"method": "r²SCAN", "program": "dft", "energy_above_hull_meV_per_atom": 9, "magnetic_order": "none"}, "notes_on_the_results": {"notes": ["The cut breaks 16.7 Sc–C (2.36 Å), 16.7 Sc–Sc (3.23 to 3.34 Å), 8.4 Co–C (1.99 Å), 8.4 Co–Co (2.36 Å) and 8.4 Sc–Co (2.99 Å) bonds per nm², for the two new faces together.", "The remaining notes are on the crystal's structure and ground state.", "Another structure of this formula, one built by analogy with a form of LuCoC₂, in space group Amm2, lies 7 meV per atom below the crystal."]}, "run_times": {"this_property": ["The learned potential PET-OMat, first guess at the structure, which DFT may not use (8 atoms): 15 s on 4 vCPUs (AMD EPYC).", "The learned potential PET-OMat, screening and relaxations of candidate slabs, 3 runs (at most 112 atoms): from 34 s (1 face) to 5.6 min (13 faces) on 16 vCPUs (AMD EPYC), summing to 6.8 min.", "r²SCAN relaxation in a fixed cell, 3 runs (cell with vacuum): from 9 s (16 atoms, 121 k-points, 4 steps) to 42 s (40 atoms, 64 k-points, 6 steps) on 16 vCPUs (AMD EPYC), summing to 81 s.", "r²SCAN single point, 2 runs (cell with vacuum): 28 s (32 atoms, 136 k-points) and 41 s (40 atoms, 84 k-points) on 16 vCPUs (AMD EPYC).", "r²SCAN single point, 4 runs: from 19 s (8 atoms, 2,890 k-points) to 55 s (8 atoms, 2,436 k-points) on 4 vCPUs (AMD EPYC), summing to 2.0 min.", "Together these used 2.6 vCPU-hours.", "These runs were for 3 cuts of its faces together."]}}